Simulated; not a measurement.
{"material": "amorphous SiO₂/largely crystalline HfO₂ with an oxide layer of 75% Lu and 25% Zr", "family": "dipole layers between amorphous silica and largely crystalline hafnia", "design": {"dopant": "Lu", "codopant": "Zr", "share": 25}, "added_cations_1e14_per_cm2": {"Lu": 5.44, "Zr": 1.81}, "method": "Learned potentials made this structure. NEP89 quenched the two films, and PET-MAD relaxed them, and then, with every mass set to 25 u, melted the middle of the stack at 5000 K, held it at 3200 K for 4.5 ps, cooled it to 1400 K in 9 ps and then to 100 K, and relaxed it. r²SCAN at 500 eV (PAW, Γ point, dipole correction) then relaxed it for up to 12 steps, towards 0.12 eV/Å. Atoms tagged 0 stayed where the potentials put them, and those tagged 2 moved as one body. The undoped stacks' and crystalline oxides' values were calculated beforehand in the DFT code, with the same PAW files. A threshold shift is the vacuum step of a blank, which is the same stack with a layer of HfO₂, less this stack's.", "check_against_measurements": "This method missed its check: for six elements, differences between mean shifts were 0.32 V off, where 0.25 was allowed and predicting no change gives 0.44. That supports a large change's direction, and not its size. The other quantities are unchecked. No measured shift was compared for Lu. No measured shift was compared for Zr.", "limits": "There is no silicon channel, gate metal or fixed charge, and the layer was put at the interface by hand. The potentials have no explicit long-range electrostatics. PET-MAD's energies favour large dipoles more than r²SCAN's do, so it probably exaggerates differences between layers. The slab's free faces can set its gap. The melt's height is fixed by an assumed volume for each oxide, which the added thickness mostly repeats.", "note": "This is one small glass. Its step scatters from glass to glass by 0.6 to 1.2 V, depending on the layer, so only the mean of many is a prediction. A state's shares are as the DFT code divides it among the atoms, and another division would give other shares.", "zero_of_the_shifts": "The blank only adds HfO₂ to HfO₂, which should shift nothing, yet its vacuum step lies 0.26 ± 0.05 V from that of the stack with no layer, for an unknown cause. So the zero of these shifts is unsure by about that much, and those from the blank were mostly more negative than the measured ones. This layer's mean shift is negative from the blank and positive from the stack with no layer, so the calculation doesn't show which way it moves a threshold.", "threshold_shift_of_all_cells_V": {"mean": -0.255, "standard_error": 0.071, "cells": 127, "mean_from_the_stack_with_no_layer": 0.009}, "r2SCAN": {"vacuum_step_hafnia_less_silica_eV": -2.382, "slab_gap_eV": 3.813, "highest_filled_state_shares": {"O": 0.92, "Si": 0.02, "Hf": 0.0, "Lu": 0.04, "Zr": 0.01}, "lowest_empty_state_shares": {"O": 0.41, "Si": 0.01, "Hf": 0.31, "Lu": 0.01, "Zr": 0.27}, "threshold_shift_V": 1.291, "largest_force_left_eV_per_angstrom": 0.074, "dopants": {"Lu": {"effective_coordination_number": 5.36, "oxygen_bond_angstrom": 2.215, "share_of_its_oxygens_on_Si": 0.52, "share_of_its_oxygens_on_Hf": 0.68}, "Zr": {"effective_coordination_number": 4.95, "oxygen_bond_angstrom": 2.086, "share_of_its_oxygens_on_Si": 0.55, "share_of_its_oxygens_on_Hf": 0.64}}, "Si_O_Si_bridges": 37, "oxygens_on_one_Si": 22, "O_O_bonds": 0}, "structure_from_the_learned_potentials": {"cell_angstrom": [10.5, 10.5, 29.0], "elements": "O O O Si O O Si Si O O O O O O Si O O Si Si O O O Si O O Si Si Si Si O O O Si Si O O O O O O O O O Si O Si O O O O O O Si Si Si O Si O Si O Si O O Si O Si Si O O O O O O O Hf Hf O O O Hf O O O Hf O Hf Hf O O O O Hf O Hf O O Hf O Hf O Hf O O Hf O Hf O O O O O O Hf O O O O Hf Hf Hf O O O O O Hf O Hf O O O Hf Hf Hf O O Hf O Hf O O O O O Lu Lu O Lu Zr O O O O O O Lu Lu Zr O O O Lu O O O", "tags": "010101000100110001111001111100000010100001110011001100111000000011110011212111122111122221111111211112222122122221112211222111121211211221221121111111111111111111111", "positions_angstrom": [[1.491, 1.993, 8.692], [2.06, 1.0, 12.675], [9.067, 2.102, 5.186], [5.948, 9.305, 10.642], [9.126, 8.83, 7.344], [4.475, 8.556, 10.22], [10.117, 4.784, 8.068], [3.852, 3.66, 6.355], [1.049, 8.034, 7.411], [2.317, 6.958, 9.597], [8.272, 7.332, 5.344], [5.706, 0.946, 7.913], [7.186, 1.978, 9.807], [0.2, 10.252, 8.442], [5.2, 6.271, 6.97], [8.322, 10.027, 5.149], [3.523, 3.583, 7.916], [0.915, 0.691, 9.512], [1.705, 5.988, 15.009], [5.306, 3.729, 15.503], [1.396, 8.825, 11.918], [2.605, 4.09, 5.443], [10.39, 8.672, 8.347], [2.24, 10.317, 9.925], [9.505, 8.28, 12.415], [6.93, 0.548, 14.411], [0.16, 7.807, 11.39], [4.888, 2.893, 14.136], [1.323, 4.971, 5.818], [8.034, 4.657, 5.54], [4.728, 7.453, 5.964], [4.507, 6.543, 8.417], [7.152, 0.854, 8.664], [3.943, 8.838, 6.26], [2.301, 4.31, 10.104], [4.949, 4.838, 6.266], [10.426, 5.098, 9.596], [9.481, 3.463, 7.364], [6.614, 1.457, 5.468], [8.233, 0.871, 7.446], [0.058, 4.29, 5.078], [6.939, 9.861, 9.47], [7.58, 1.287, 15.687], [3.641, 7.758, 9.026], [1.112, 4.947, 7.446], [1.286, 8.006, 5.798], [5.894, 1.591, 13.754], [3.741, 2.154, 10.218], [4.82, 10.1, 5.833], [6.773, 6.34, 7.231], [5.014, 3.61, 12.719], [10.219, 8.062, 9.837], [9.26, 3.594, 5.747], [5.319, 1.043, 6.323], [2.748, 2.973, 9.224], [3.364, 9.006, 18.209], [9.698, 8.756, 16.876], [9.29, 6.03, 7.429], [9.034, 8.709, 5.72], [0.013, 8.662, 5.07], [8.076, 6.075, 6.347], [2.578, 8.879, 5.41], [1.52, 6.485, 5.321], [8.101, 0.973, 5.823], [6.623, 8.355, 11.736], [1.41, 5.647, 10.133], [1.883, 8.682, 13.536], [1.507, 7.223, 14.006], [3.565, 8.89, 7.839], [4.25, 2.17, 5.927], [8.487, 8.662, 18.008], [10.452, 0.93, 10.774], [7.046, 5.371, 23.224], [10.301, 3.489, 19.343], [4.334, 5.608, 23.323], [4.958, 8.93, 19.641], [3.278, 4.413, 17.616], [3.002, 1.863, 18.526], [9.191, 3.421, 16.807], [4.451, 1.705, 23.363], [8.358, 0.256, 23.365], [10.237, 7.3, 16.499], [7.915, 4.052, 20.28], [1.607, 3.448, 18.307], [2.964, 5.096, 14.539], [7.116, 7.298, 22.537], [1.552, 3.564, 21.754], [5.412, 7.321, 23.756], [0.132, 3.488, 23.343], [0.376, 5.114, 15.148], [1.279, 10.36, 19.839], [4.225, 5.409, 16.037], [0.932, 9.765, 14.245], [9.554, 1.581, 16.172], [8.474, 1.279, 20.937], [9.252, 9.866, 15.84], [9.708, 9.078, 23.158], [2.628, 6.715, 19.929], [9.343, 5.435, 16.387], [2.375, 6.638, 16.424], [8.58, 2.421, 19.265], [8.175, 8.056, 23.93], [8.461, 6.181, 21.392], [9.324, 5.108, 22.917], [5.841, 1.954, 21.93], [2.134, 0.162, 17.994], [2.865, 2.114, 22.281], [5.044, 5.395, 21.508], [6.957, 2.172, 18.235], [2.48, 5.02, 22.76], [3.129, 10.497, 23.522], [8.633, 9.012, 21.448], [6.536, 3.876, 21.775], [5.902, 8.811, 17.66], [3.587, 9.525, 21.139], [2.435, 4.06, 20.014], [10.407, 6.768, 23.403], [4.324, 8.935, 22.993], [4.567, 9.338, 16.153], [1.903, 1.109, 14.716], [4.781, 3.655, 23.838], [5.642, 0.016, 23.483], [8.169, 3.295, 22.822], [1.081, 1.697, 16.829], [7.762, 6.515, 15.677], [9.501, 5.479, 19.7], [5.22, 3.596, 19.803], [9.536, 1.8, 22.7], [3.497, 2.218, 14.641], [0.356, 0.35, 23.31], [5.531, 7.038, 19.436], [4.325, 5.281, 19.497], [6.978, 0.115, 21.857], [6.671, 6.92, 17.419], [5.548, 5.266, 17.691], [3.027, 7.348, 23.219], [1.838, 0.218, 21.79], [9.258, 0.779, 18.209], [1.444, 6.825, 22.011], [5.949, 8.769, 21.59], [0.535, 1.835, 21.307], [0.253, 5.179, 21.386], [0.986, 8.794, 22.126], [6.387, 10.352, 19.76], [9.787, 9.469, 19.668], [4.995, 2.676, 17.76], [0.8, 6.32, 11.504], [7.13, 0.089, 17.65], [1.519, 7.221, 18.282], [0.578, 5.386, 18.069], [10.499, 7.363, 19.74], [8.029, 0.013, 13.321], [5.266, 0.138, 11.391], [2.754, 10.249, 16.02], [6.214, 9.612, 14.835], [10.152, 0.228, 12.683], [5.595, 2.274, 11.166], [3.207, 10.368, 11.571], [5.116, 0.606, 16.938], [8.312, 5.884, 18.166], [10.432, 1.676, 14.373], [7.652, 8.362, 13.475], [3.414, 9.152, 13.422], [0.567, 9.185, 17.747], [5.058, 7.234, 15.937]]}, "structure_after_r2SCAN": {"cell_angstrom": [10.5, 10.5, 29.0], "elements": "O O O Si O O Si Si O O O O O O Si O O Si Si O O O Si O O Si Si Si Si O O O Si Si O O O O O O O O O Si O Si O O O O O O Si Si Si O Si O Si O Si O O Si O Si Si O O O O O O O Hf Hf O O O Hf O O O Hf O Hf Hf O O O O Hf O Hf O O Hf O Hf O Hf O O Hf O Hf O O O O O O Hf O O O O Hf Hf Hf O O O O O Hf O Hf O O O Hf Hf Hf O O Hf O Hf O O O O O Lu Lu O Lu Zr O O O O O O Lu Lu Zr O O O Lu O O O", "tags": "010101000100110001111001111100000010100001110011001100111000000011110011212111122111122221111111211112222122122221112211222111121211211221221121111111111111111111111", "positions_angstrom": [[1.491, 1.993, 8.692], [2.266, 1.157, 12.472], [9.067, 2.102, 5.186], [6.046, 9.336, 10.624], [9.126, 8.83, 7.344], [4.562, 8.607, 10.187], [10.117, 4.784, 8.068], [3.852, 3.66, 6.355], [1.049, 8.034, 7.411], [2.359, 6.972, 9.617], [8.272, 7.332, 5.344], [5.706, 0.946, 7.913], [7.255, 2.031, 9.739], [0.175, 10.259, 8.391], [5.2, 6.271, 6.97], [8.322, 10.027, 5.149], [3.523, 3.583, 7.916], [0.94, 0.664, 9.44], [2.194, 6.201, 14.813], [5.702, 3.966, 15.261], [1.512, 8.938, 11.809], [2.605, 4.09, 5.443], [10.39, 8.672, 8.347], [2.286, 10.294, 9.751], [9.673, 8.376, 12.446], [7.241, 0.85, 14.146], [0.279, 7.874, 11.38], [5.182, 3.187, 13.904], [1.323, 4.971, 5.818], [8.034, 4.657, 5.54], [4.728, 7.453, 5.964], [4.507, 6.543, 8.417], [7.152, 0.854, 8.664], [3.943, 8.838, 6.26], [2.307, 4.301, 10.108], [4.949, 4.838, 6.266], [10.449, 5.122, 9.595], [9.481, 3.463, 7.364], [6.614, 1.457, 5.468], [8.233, 0.871, 7.446], [0.058, 4.29, 5.078], [7.026, 9.861, 9.431], [7.949, 1.636, 15.37], [3.676, 7.778, 9.034], [1.112, 4.947, 7.446], [1.286, 8.006, 5.798], [6.169, 1.864, 13.48], [3.752, 2.12, 10.196], [4.82, 10.1, 5.833], [6.773, 6.34, 7.231], [5.286, 3.918, 12.496], [10.264, 8.081, 9.845], [9.26, 3.594, 5.747], [5.319, 1.043, 6.323], [2.741, 2.971, 9.213], [3.804, 9.271, 17.948], [10.141, 9.055, 16.57], [9.29, 6.03, 7.429], [9.034, 8.709, 5.72], [0.013, 8.662, 5.07], [8.076, 6.075, 6.347], [2.578, 8.879, 5.41], [1.52, 6.485, 5.321], [8.101, 0.973, 5.823], [6.729, 8.419, 11.736], [1.438, 5.663, 10.135], [2.162, 8.858, 13.363], [1.825, 7.384, 13.816], [3.565, 8.89, 7.839], [4.25, 2.17, 5.927], [8.948, 8.929, 17.728], [10.522, 0.934, 10.714], [7.59, 5.677, 22.937], [10.799, 3.777, 19.047], [4.878, 5.914, 23.037], [5.477, 9.228, 19.378], [3.778, 4.715, 17.345], [3.433, 2.19, 18.255], [9.6, 3.739, 16.595], [4.994, 2.011, 23.076], [8.902, 0.562, 23.079], [10.702, 7.603, 16.198], [8.417, 4.365, 19.984], [2.076, 3.772, 18.004], [3.479, 5.391, 14.286], [7.659, 7.604, 22.25], [2.096, 3.87, 21.468], [5.956, 7.627, 23.47], [0.676, 3.794, 23.056], [0.935, 5.247, 15.066], [1.762, 10.637, 19.558], [4.725, 5.722, 15.788], [1.274, 9.932, 14.164], [9.923, 1.906, 15.922], [9.024, 1.584, 20.636], [9.557, 10.162, 15.583], [10.252, 9.384, 22.872], [3.106, 7.046, 19.696], [9.81, 5.748, 16.121], [2.883, 6.933, 16.182], [9.05, 2.743, 18.949], [8.718, 8.362, 23.643], [9.005, 6.487, 21.106], [9.868, 5.414, 22.631], [6.385, 2.261, 21.643], [2.587, 0.486, 17.719], [3.408, 2.421, 21.995], [5.588, 5.701, 21.222], [7.415, 2.456, 17.949], [3.024, 5.327, 22.474], [3.673, 10.803, 23.236], [9.177, 9.318, 21.162], [7.08, 4.183, 21.489], [6.352, 9.102, 17.424], [4.126, 9.857, 20.857], [2.927, 4.391, 19.714], [10.951, 7.074, 23.116], [4.867, 9.241, 22.706], [4.937, 9.593, 15.972], [2.241, 1.339, 14.464], [5.325, 3.961, 23.551], [6.186, 0.322, 23.197], [8.713, 3.601, 22.535], [1.475, 1.986, 16.582], [8.223, 6.845, 15.381], [10.033, 5.792, 19.41], [5.705, 3.886, 19.526], [10.079, 2.106, 22.413], [3.795, 2.519, 14.397], [0.9, 0.656, 23.024], [6.032, 7.332, 19.176], [4.817, 5.554, 19.226], [7.522, 0.421, 21.571], [7.162, 7.236, 17.181], [6.055, 5.574, 17.415], [3.571, 7.654, 22.932], [2.381, 0.525, 21.503], [9.689, 1.07, 17.923], [1.988, 7.132, 21.725], [6.493, 9.075, 21.303], [1.082, 2.146, 21.024], [0.781, 5.479, 21.092], [1.53, 9.1, 21.839], [6.924, 10.64, 19.479], [10.24, 9.827, 19.362], [5.451, 2.954, 17.474], [0.853, 6.358, 11.51], [7.574, 0.372, 17.333], [2.004, 7.582, 18.037], [1.062, 5.73, 17.825], [10.974, 7.706, 19.434], [8.249, 0.203, 13.065], [5.421, 0.232, 11.276], [3.176, 10.537, 15.766], [6.542, 9.956, 14.7], [10.371, 0.295, 12.636], [5.701, 2.399, 11.059], [3.36, 10.54, 11.31], [5.489, 0.876, 16.768], [8.807, 6.19, 17.886], [10.77, 1.906, 14.147], [7.815, 8.482, 13.465], [3.672, 9.344, 13.157], [1.008, 9.522, 17.424], [5.58, 7.542, 15.65]]}, "run_times": ["melt and quench of 2 cells with the learned potential PET-MAD, 64 runs (165 atoms): 2,137 to 4,841 s each on 4 vCPUs (AMD EPYC, Intel Xeon).", "r²SCAN relaxation, 127 runs (165 atoms): 140 to 736 s each on 16 vCPUs (AMD EPYC, Intel Xeon).", "HSE06 single point, 4 runs (165 atoms): 404 to 910 s each on 16 vCPUs (AMD EPYC, Intel Xeon)."]}